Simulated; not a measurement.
{"title": "On fluorinated α-Al₂O₃(0001), with 15.3 F per nm², GaCl₃ hands one Cl to one Al atom, and leaves with one of the surface's halogen atoms", "sort": "barrier of a ligand exchange", "process": "A model of a step in thermal atomic layer etching. Materials and reagents are varied systematically, so this pair needn't be a known or workable etch.", "equation": "F* + GaCl₃ → Cl* + GaFCl₂", "notation": "A star marks what is bound to the surface. Each gas is the one written molecule, though some would condense or form dimers, as those of Al and Ga do strongly.", "surface": "fluorinated α-Al₂O₃(0001), with 15.3 F per nm². The reacting atom is one of the top Al atoms, chosen for its bonds to F. It starts with 3 O and 3 F as neighbours, of which no F is terminal. Only paths that hand the ligand to that atom were searched.", "series": [{"series": "On fluorides and fluorinated surfaces, GaCl₃ hands one Cl to a metal atom, and leaves with one of the surface's halogen atoms", "what_changes": "the surface", "here": "fluorinated α-Al₂O₃(0001), with 15.3 F per nm²"}, {"series": "On surfaces of Al₂O₃ that end in a halide, GaCl₃ hands one Cl to a metal atom, and leaves with one of the surface's halogen atoms", "what_changes": "the face or the site", "here": "fluorinated α-Al₂O₃(0001), with 15.3 F per nm²"}, {"series": "On fluorinated α-Al₂O₃(0001), with 15.3 F per nm², a reagent hands one Cl to one Al atom, and leaves with one of the surface's halogen atoms", "what_changes": "the reagent", "here": "GaCl₃"}, {"series": "On fluorinated α-Al₂O₃(0001), with 15.3 F per nm², MCl₃ hands one Cl to one Al atom, and leaves with one of the surface's halogen atoms", "what_changes": "the central atom M", "here": "Ga"}, {"series": "On fluorinated α-Al₂O₃(0001), with 15.3 F per nm², GaL₃ hands one L to one Al atom, and leaves with one of the surface's halogen atoms", "what_changes": "the ligand L", "here": "Cl"}], "method": {"slab": "The slab was cut from the bulk crystal, with 4 Al–O₃–Al layers, of which the lowest is held. Each outer Al and its three O were replaced by three F. Its back has the same ending, which is held too. For this record DFT relaxed all but the 28 held atoms of the slab's 126 (Al₄₂O₄₂F₄₂), in a periodic cell of 12.58 by 12.58 Å at 120° (1.37 nm²) that is 22.5 Å high.", "dft": "Plane-wave PAW DFT, with a cutoff of 570 eV (around which the plane waves fade out), the Γ point alone, Gaussian smearing of 0.02 eV and a dipole correction. Each gas is one molecule in a box, at the same cutoff. Structures were converged on r²SCAN+rVV10's own forces, to 0.03 eV/Å unless a doubt says otherwise, by our optimiser, in which a learned potential only chooses the next point. Each energy is then a single point with a search for lower electronic states, magnetic ones included. The values in HSE06-D3(BJ), rev-vdW-DF2, RPBE and ωB97M-V are such single points on r²SCAN+rVV10's structures, and not those methods' own minima or saddles. RPBE has no dispersion term, so can put a state that dispersion binds, as it does a large adsorbed molecule, far too high.", "search": "Paths were searched with the potential PET-MAD (PET-MAD-S 1.6, learned from r²SCAN without spin), with D3(BJ) added. From 48 choices of reacting atoms it relaxed 226 poses with the bonds half made, tried to climb from 24 of them to saddles, and drove the bonds from 20 other starts, and found 29 paths, repeats included. The choices were of these sorts: Ga goes to a bridging F of the same Al atom; Ga goes to a bridging F that isn't bonded to that Al atom. 3 of the lowest paths were then tried in DFT. The record gives one that runs downhill from the gas if there is one, and otherwise the lowest, preferring those without side reactions. Each saddle has a negative curvature in DFT, and was followed down on both sides. A lower path, or another reaction altogether, may exist. Any barrier between the gas and the path's start wasn't searched for in DFT. Where a path's products lie above its saddle, it was ranked mostly by their energy in the potential. The potential also searched for deeper bound states, from about 30 starts in which the ligand had already passed. In r²SCAN+rVV10, none had a rise to the products over 0.1 eV above the path's largest.", "zero_point_terms": "They are harmonic, from the vibrations of 16 atoms at and around the reacting bonds, with all the others held.", "warnings": "The optimiser's points go through the program's interface for dynamics, which can warn of a trajectory's energy whenever the search jumps to an unrelated structure. A real change of electronic state at a given structure shows against its single point, and is then listed as a doubt."}, "known_errors": ["This sort missed our check against the temperatures at which chlorosilanes begin to exchange Cl for F on fluoride powders, which tests only an order. Over 14 cases, the path's highest point over the free reagent in r²SCAN+rVV10 put 16 of 22 like pairs (73%) in the measured order, where the mark was 75% and chance gives 50%. No other reagent or sort of surface was tested. Si(CH₃)₄, which doesn't react, lay above SiCl₄ on 5 of the 5 fluorides that have both values, where the mark was 5 of 6. No single step's measured barrier was found.", "A search with twice the effort and another seed led DFT to a highest saddle or a product over 0.1 eV lower in 8 of 28 repeated cases (by up to 1.19 eV), and to another sort of outcome in 3. On bare oxides alone, it found a lower one in 4 of 7. A finer k-mesh changed 14 cases' energies by 0.003 eV on average (0.4% of their mean size), and by at most 0.01.", "Molecules and crystals passed our check of the changes between like cases, against measured or tabulated enthalpies, which include the vibrations that these energies lack. r²SCAN+rVV10's mean errors, with their shares of the enthalpies' mean size, were 0.17 eV (5%) for 19 sublimations of halides, 0.10 eV (9%) for 13 gaseous dimers and adducts, 0.31 eV (33%) for 9 gas reactions that each exchange two to four F for Cl (half of it from InF₃ alone) and 0.33 eV (35%) for 4 reactions that form gaseous acetylacetonates. In the first two groups its values mostly lie above the enthalpies. On r²SCAN+rVV10's structures the four shares were 4, 8, 50 and 52% in HSE06-D3(BJ); 11, 10, 39 and 46% in rev-vdW-DF2; 43, 42, 41 and 53% in RPBE; 4, 5, 35 and 24% in ωB97M-V.", "Energies are electronic ones, extrapolated to no smearing, with no zero-point, thermal or entropy terms and no spin–orbit coupling. They hold for this slab and coverage, and the slab's size wasn't varied for this case."], "doubts": ["Its metal atoms are sixfold, under a closed layer of bridging F, so it's probably far less reactive than a rough fluorinated surface.", "Some of these results are doubtful; see the notes after them."], "reacting_bonds": {"site_and_mechanism": "Ga goes to a bridging F of the same Al atom", "bonds_to_form": ["Cl129–Al104", "Ga127–F120"], "bonds_to_break": ["Ga127–Cl129"], "bonds_free_to_break_or_stay": ["F120–Al92", "F120–Al104"]}, "outcome": "Two saddles were found on the path. The step's largest rise is from the path's start to the products apart.", "values": [{"quantity": "barrier", "definition": "The energy of saddle 2 less that of the path's start. It's the path's largest rise from a minimum to a later saddle.", "eV": {"r²SCAN+rVV10": 2.1, "HSE06-D3(BJ)": 2.25, "rev-vdW-DF2": 2.0, "RPBE": 2.17, "ωB97M-V": 2.03}, "agreement": "The slab's 4 methods with dispersion span 0.25 eV, or 12% of r²SCAN+rVV10's value.", "zero_point_term_to_add_eV": {"r²SCAN+rVV10": -0.01}}, {"quantity": "saddle's energy from the gas", "definition": "The energy of saddle 2 less that of the reactants apart. It's negative where the saddle lies below the gas's level.", "eV": {"r²SCAN+rVV10": 1.71, "HSE06-D3(BJ)": 1.74, "rev-vdW-DF2": 1.68, "RPBE": 2.37, "ωB97M-V": 1.61}, "agreement": "The slab's 4 methods with dispersion agree on the sign, and span 0.13 eV, or 8% of r²SCAN+rVV10's value. RPBE, without dispersion, has the same sign as r²SCAN+rVV10.", "zero_point_term_to_add_eV": {"r²SCAN+rVV10": 0.0}}, {"quantity": "reverse barrier", "definition": "The energy of saddle 2 less that of the path's end. It's the largest such rise on the way back from the path's end.", "eV": {"r²SCAN+rVV10": 0.1, "HSE06-D3(BJ)": 0.15, "rev-vdW-DF2": 0.12, "RPBE": 0.38, "ωB97M-V": 0.1}, "agreement": "The slab's 4 methods with dispersion span 0.05 eV.", "zero_point_term_to_add_eV": {"r²SCAN+rVV10": -0.01}}, {"quantity": "largest rise", "definition": "Each method's own largest rise from one state to a later one, between the reactants and the products, among the states that it calculated. In r²SCAN+rVV10 it's from the path's start to the products apart.", "eV": {"r²SCAN+rVV10": 3.6, "HSE06-D3(BJ)": 3.64, "rev-vdW-DF2": 3.16, "RPBE": 2.37, "ωB97M-V": 3.52}, "agreement": "The slab's 4 methods with dispersion span 0.48 eV, or 13% of r²SCAN+rVV10's value.", "zero_point_term_to_add_eV": {"r²SCAN+rVV10": -0.04}}, {"quantity": "adsorption energy", "definition": "The energy of the path's start less that of the reactants apart. It's negative where the gas binds, before it reacts. Only places near the reacting sites were searched.", "eV": {"r²SCAN+rVV10": -0.39, "HSE06-D3(BJ)": -0.51, "rev-vdW-DF2": -0.32, "RPBE": 0.21, "ωB97M-V": -0.41}, "agreement": "The slab's 4 methods with dispersion agree on the sign, and span 0.19 eV, or 49% of r²SCAN+rVV10's value. RPBE, without dispersion, has the opposite sign to r²SCAN+rVV10.", "zero_point_term_to_add_eV": {"r²SCAN+rVV10": 0.01}}, {"quantity": "reaction energy", "definition": "The energy of the products apart less that of the reactants apart. It's negative where the step releases energy. The surface after was relaxed from this path's end, and may not be in its lowest form.", "eV": {"r²SCAN+rVV10": 3.22, "HSE06-D3(BJ)": 3.13, "rev-vdW-DF2": 2.84, "RPBE": 2.29, "ωB97M-V": 3.11}, "agreement": "The slab's 4 methods with dispersion agree on the sign, and span 0.38 eV, or 12% of r²SCAN+rVV10's value. RPBE, without dispersion, has the same sign as r²SCAN+rVV10.", "zero_point_term_to_add_eV": {"r²SCAN+rVV10": -0.03}}, {"quantity": "reaction energy before anything leaves", "definition": "The energy of the path's end less that of the reactants apart.", "eV": {"r²SCAN+rVV10": 1.62, "HSE06-D3(BJ)": 1.59, "rev-vdW-DF2": 1.56, "RPBE": 2.0, "ωB97M-V": 1.52}, "agreement": "The slab's 4 methods with dispersion agree on the sign, and span 0.10 eV, or 6% of r²SCAN+rVV10's value. RPBE, without dispersion, has the same sign as r²SCAN+rVV10.", "zero_point_term_to_add_eV": {"r²SCAN+rVV10": 0.0}}, {"quantity": "desorption energy of what leaves", "definition": "The energy of the products apart less that of the path's end. It includes the surface's relaxation afterwards, and no barrier to it was searched for.", "eV": {"r²SCAN+rVV10": 1.6, "HSE06-D3(BJ)": 1.53, "rev-vdW-DF2": 1.28, "RPBE": 0.3, "ωB97M-V": 1.59}, "agreement": "The slab's 4 methods with dispersion agree on the sign, and span 0.32 eV, or 20% of r²SCAN+rVV10's value. RPBE, without dispersion, has the same sign as r²SCAN+rVV10.", "zero_point_term_to_add_eV": {"r²SCAN+rVV10": -0.04}}, {"quantity": "reaction energy once the surface has settled", "definition": "The same equation's energy, with the surface after in the lowest form that a separate search found for the ligand on that atom. It was relaxed by DFT, at a cutoff of 570 eV throughout, and no path to it was calculated. This record's doubts don't cover that form.", "eV": {"r²SCAN+rVV10": 1.5, "rev-vdW-DF2": 1.44, "RPBE": 1.62, "HSE06-D3(BJ)": 1.38, "ωB97M-V": 1.43}, "agreement": "The slab's 4 methods with dispersion agree on the sign, and span 0.12 eV, or 8% of r²SCAN+rVV10's value. RPBE, without dispersion, has the same sign as r²SCAN+rVV10."}], "rate_constants": {"about": "log₁₀ of rates in s⁻¹ over one saddle at one site, by harmonic transition-state theory. Each takes its method's energies, and r²SCAN+rVV10's quantum vibrations of the atoms that the zero-point terms cover, with those under 50 cm⁻¹ raised to that. The spread is that of the methods with dispersion. It isn't the whole error, since tunnelling, other paths, anharmonic motion and the other atoms' entropy are left out. None is given where a barrier is too low for the theory, or from a molecule that the method binds by under 3kT. They haven't been checked against measurements, and aren't rates of growth or etching.", "tables": [{"of": "From the gas over saddle 2. It's for a free site and an ideal gas at 1 Torr, and holds while adsorbed molecules mostly desorb again. None is given where they would mostly fill the site. The products lie above this saddle, so the whole step can be far slower.", "rates": [{"celsius": 150, "log10_per_second": {"r²SCAN+rVV10": -19.7, "HSE06-D3(BJ)": -20.0, "rev-vdW-DF2": -19.4, "RPBE": -27.6, "ωB97M-V": -18.5}, "spread_in_decades": 1.5}, {"celsius": 250, "log10_per_second": {"r²SCAN+rVV10": -15.6, "HSE06-D3(BJ)": -15.9, "rev-vdW-DF2": -15.3, "RPBE": -22.0, "ωB97M-V": -14.7}, "spread_in_decades": 1.2}, {"celsius": 350, "log10_per_second": {"r²SCAN+rVV10": -12.8, "HSE06-D3(BJ)": -13.0, "rev-vdW-DF2": -12.6, "RPBE": -18.2, "ωB97M-V": -12.0}, "spread_in_decades": 1.0}]}, {"of": "From the path's start over saddle 2. The molecule can desorb instead, so this doesn't rank gases by how readily they react. The products lie above this saddle, so the whole step can be far slower.", "rates": [{"celsius": 150, "log10_per_second": {"r²SCAN+rVV10": -12.5, "HSE06-D3(BJ)": -14.3, "rev-vdW-DF2": -11.3, "RPBE": null, "ωB97M-V": -11.6}, "spread_in_decades": 3.0}, {"celsius": 250, "log10_per_second": {"r²SCAN+rVV10": -7.7, "HSE06-D3(BJ)": -9.2, "rev-vdW-DF2": -6.7, "RPBE": null, "ωB97M-V": -7.0}, "spread_in_decades": 2.5}, {"celsius": 350, "log10_per_second": {"r²SCAN+rVV10": -4.5, "HSE06-D3(BJ)": -5.7, "rev-vdW-DF2": -3.6, "RPBE": null, "ωB97M-V": -3.9}, "spread_in_decades": 2.1}]}, {"of": "Backwards from the path's end over saddle 2. The molecule can desorb instead, so this doesn't rank gases by how readily they react.", "rates": [{"celsius": 150, "log10_per_second": {"r²SCAN+rVV10": 10.9, "HSE06-D3(BJ)": 10.3, "rev-vdW-DF2": 10.6, "RPBE": 7.6, "ωB97M-V": 10.9}, "spread_in_decades": 0.6}, {"celsius": 250, "log10_per_second": {"r²SCAN+rVV10": 11.2, "HSE06-D3(BJ)": 10.7, "rev-vdW-DF2": 10.9, "RPBE": 8.5, "ωB97M-V": 11.1}, "spread_in_decades": 0.5}, {"celsius": 350, "log10_per_second": {"r²SCAN+rVV10": 11.3, "HSE06-D3(BJ)": 10.9, "rev-vdW-DF2": 11.1, "RPBE": 9.0, "ωB97M-V": 11.3}, "spread_in_decades": 0.4}]}]}, "states": {"about": "All of these are r²SCAN+rVV10's, unless a key names another method. An atom's number is its place in the cell, and a bonded neighbour is any atom within about 1.3 times the sum of the covalent radii, which at a saddle can be a mere contact. Energies count from the surface before the step, with any arriving gas far away. An imaginary wavenumber is from DFT's curvature along a direction that the optimiser's model gave, so its size is a lower limit. A slab's gap and edges are those of the whole thin slab at its k-points, surface states and underside included, so they aren't the material's own. Where a molecule has no bound empty level, its LUMO is a state of its box. The dipole is the whole cell's, and is positive where its positive end is on top.", "in_order": [{"state": "the surface before the step", "is": "a minimum", "lengths_Å": {"F120–Al92": 1.84, "F120–Al104": 1.76}, "bonded_neighbours_Å": {"Al92": "F114 1.84, F120 1.84, F107 1.84, O79 1.88, O82 1.88, O76 1.88", "Al104": "F113 1.76, F116 1.76, F120 1.76, O79 1.92, O74 1.92, O73 1.92", "F120": "Al104 1.76, Al92 1.84"}, "bader_charges_e": {"Al92": 2.62, "Al104": 2.62, "F120": -0.89}, "gap_eV": {"r²SCAN+rVV10": 7.71, "HSE06-D3(BJ)": 8.7}, "band_edges_from_the_vacuum_eV": {"r²SCAN+rVV10": {"highest_filled": -9.32, "lowest_empty": -1.61}, "HSE06-D3(BJ)": {"highest_filled": -10.19, "lowest_empty": -1.5}}, "dipole_e_Å": -0.04}, {"state": "the arriving gas", "is": "a molecule of GaCl₃", "lengths_Å": {"Ga127–Cl129": 2.1}, "bonded_neighbours_Å": {"Ga127": "Cl130 2.10, Cl129 2.10, Cl128 2.10", "Cl129": "Ga127 2.10"}, "bader_charges_e": {"Ga127": 1.61, "Cl129": -0.54}, "homo_lumo_gap_eV": {"r²SCAN+rVV10": 5.66, "HSE06-D3(BJ)": 6.6}}, {"state": "the path's start", "is": "a minimum", "energy_eV": -0.39, "lengths_Å": {"Cl129–Al104": 3.97, "Ga127–F120": 3.5, "Ga127–Cl129": 2.1, "F120–Al92": 1.85, "F120–Al104": 1.76}, "bonded_neighbours_Å": {"Al92": "F107 1.84, F114 1.84, F120 1.85, O76 1.88, O79 1.88, O82 1.88", "Al104": "F116 1.76, F113 1.76, F120 1.76, O79 1.92, O74 1.92, O73 1.92", "F120": "Al104 1.76, Al92 1.85", "Ga127": "Cl130 2.10, Cl129 2.10, Cl128 2.10", "Cl129": "Ga127 2.10"}, "bader_charges_e": {"Al92": 2.62, "Al104": 2.62, "F120": -0.9, "Ga127": 1.62, "Cl129": -0.53, "sum over the atoms from the gas": 0.03}, "gap_eV": {"r²SCAN+rVV10": 5.59, "HSE06-D3(BJ)": 6.59}, "dipole_e_Å": -0.08}, {"state": "saddle 1", "is": "a saddle", "energy_eV": 1.62, "lengths_Å": {"Cl129–Al104": 2.23, "Ga127–F120": 2.83, "Ga127–Cl129": 2.42, "F120–Al92": 1.88, "F120–Al104": 1.69}, "angles_deg": {"Ga127–Cl129–Al104": 102, "F120–Al104–Cl129": 87, "Cl129–Ga127–F120": 62, "Al92–F120–Ga127": 129, "Al104–F120–Ga127": 103}, "imaginary_wavenumber_per_cm": 37, "bonded_neighbours_Å": {"Al92": "O79 1.78, O76 1.85, O82 1.88, F114 1.88, F120 1.88, F107 1.90", "Al104": "F116 1.68, F113 1.68, F120 1.69, Cl129 2.23", "F120": "Al104 1.69, Al92 1.88", "Ga127": "F108 2.05, Cl130 2.09, Cl128 2.09, Cl129 2.42", "Cl129": "Al104 2.23, Ga127 2.42"}, "bader_charges_e": {"Al92": 2.62, "Al104": 2.61, "F120": -0.91, "Ga127": 1.73, "Cl129": -0.69}, "gap_eV": {"r²SCAN+rVV10": 4.27, "HSE06-D3(BJ)": 5.53}, "dipole_e_Å": 0.56, "other_bonds_since_the_reactants": "F108–Ga127 formed, and O73–Al104, O74–Al104, O79–Al104 and Al93–F108 parted"}, {"state": "intermediate 1", "is": "a minimum", "energy_eV": 1.62, "lengths_Å": {"Cl129–Al104": 2.21, "Ga127–F120": 2.85, "Ga127–Cl129": 2.45, "F120–Al92": 1.89, "F120–Al104": 1.69}, "other_bonds_since_the_reactants": "F108–Ga127 formed, and O73–Al104, O74–Al104, O79–Al104 and Al93–F108 parted"}, {"state": "saddle 2", "is": "a saddle", "energy_eV": 1.71, "lengths_Å": {"Cl129–Al104": 2.11, "Ga127–F120": 2.23, "Ga127–Cl129": 2.81, "F120–Al92": 2.18, "F120–Al104": 1.75}, "angles_deg": {"Ga127–Cl129–Al104": 82, "F120–Al104–Cl129": 95, "Cl129–Ga127–F120": 68, "Al92–F120–Ga127": 126, "Al104–F120–Ga127": 111}, "imaginary_wavenumber_per_cm": 66, "bonded_neighbours_Å": {"Al92": "O79 1.76, O76 1.84, O82 1.86, F114 1.87, F107 1.88, F120 2.18", "Al104": "F116 1.68, F113 1.68, F120 1.75, Cl129 2.11", "F120": "Al104 1.75, Al92 2.18, Ga127 2.23", "Ga127": "F108 2.02, F120 2.23, Cl128 2.09, Cl130 2.09, Cl129 2.81", "Cl129": "Al104 2.11, Ga127 2.81"}, "bader_charges_e": {"Al92": 2.61, "Al104": 2.6, "F120": -0.89, "Ga127": 1.76, "Cl129": -0.76}, "gap_eV": {"r²SCAN+rVV10": 4.13, "HSE06-D3(BJ)": 5.4}, "dipole_e_Å": 0.52, "other_bonds_since_the_reactants": "F108–Ga127 formed, and O73–Al104, O74–Al104, O79–Al104 and Al93–F108 parted"}, {"state": "the path's end", "is": "a minimum", "energy_eV": 1.62, "lengths_Å": {"Cl129–Al104": 2.06, "Ga127–F120": 1.98, "Ga127–Cl129": 3.83, "F120–Al92": 2.76, "F120–Al104": 1.77}, "bonded_neighbours_Å": {"Al92": "O79 1.74, O76 1.81, O82 1.86, F114 1.86, F107 1.87", "Al104": "F113 1.69, F116 1.70, F120 1.77, Cl129 2.06", "F120": "Al104 1.77, Ga127 1.98", "Ga127": "F108 1.96, F120 1.98, Cl130 2.08, Cl128 2.09", "Cl129": "Al104 2.06"}, "bader_charges_e": {"Al92": 2.6, "Al104": 2.59, "F120": -0.85, "Ga127": 1.81, "Cl129": -0.81}, "gap_eV": {"r²SCAN+rVV10": 4.76, "HSE06-D3(BJ)": 6.05}, "dipole_e_Å": 0.36, "other_bonds_since_the_reactants": "F108–Ga127 formed, and O73–Al104, O74–Al104, O79–Al104 and Al93–F108 parted"}, {"state": "the surface after the step", "is": "a minimum", "lengths_Å": {"Cl129–Al104": 2.05}, "bonded_neighbours_Å": {"Al92": "O79 1.75, O76 1.82, O82 1.86, F107 1.86, F114 1.86", "Al104": "F113 1.69, F116 1.71, F122 1.78, Cl129 2.05", "Cl129": "Al104 2.05"}, "bader_charges_e": {"Al92": 2.61, "Al104": 2.59, "Cl129": -0.8}, "gap_eV": {"r²SCAN+rVV10": 6.49, "HSE06-D3(BJ)": 7.53}, "band_edges_from_the_vacuum_eV": {"r²SCAN+rVV10": {"highest_filled": -8.24, "lowest_empty": -1.74}, "HSE06-D3(BJ)": {"highest_filled": -9.15, "lowest_empty": -1.62}}, "dipole_e_Å": 0.34, "other_bonds_since_the_reactants": "Al104–F122 formed, and O73–Al104, O74–Al104, O79–Al104 and Al96–F122 parted"}, {"state": "the leaving gas", "is": "a molecule of GaCl₂F", "lengths_Å": {"Ga127–F120": 1.73}, "bonded_neighbours_Å": {"F120": "Ga127 1.73", "Ga127": "F120 1.73, Cl130 2.09, Cl128 2.09"}, "bader_charges_e": {"F120": -0.7, "Ga127": 1.76}, "homo_lumo_gap_eV": {"r²SCAN+rVV10": 5.87, "HSE06-D3(BJ)": 6.82}}]}, "structures": {"about": "Positions in Å of the reacting groups and the atoms that hold them, with the vacuum along +z. The minima and saddles are r²SCAN+rVV10's. The slab is periodic in its plane, so two bonded atoms may be printed a cell apart.", "the path's start": "O73 13.69 0.96 10.24; O74 12.85 -1.44 10.24; O76 9.20 2.52 10.24; O79 11.19 0.48 10.24; O82 11.96 3.23 10.24; Al92 10.78 2.08 11.15; Al104 12.58 0.00 11.48; F107 10.64 3.51 12.30; F108 13.20 4.34 12.31; F113 14.10 -0.32 12.30; F114 9.60 1.24 12.31; F116 11.55 -1.15 12.31; F120 12.10 1.48 12.31; Ga127 13.43 2.84 15.25; Cl128 11.69 4.03 15.30; Cl129 13.27 0.75 15.31; Cl130 15.32 3.75 15.33", "saddle 1": "O73 13.74 1.00 10.23; O74 12.86 -1.50 10.22; O76 9.16 2.52 10.21; O79 11.12 0.51 10.20; O82 11.96 3.25 10.23; Al92 10.76 2.05 11.02; Al104 12.65 0.13 12.68; F107 10.55 3.50 12.22; F108 13.04 4.19 12.56; F113 14.20 -0.43 12.36; F114 9.62 1.24 12.28; F116 11.53 -1.11 12.50; F120 12.12 1.69 12.27; Ga127 13.05 3.29 14.40; Cl128 11.23 3.98 15.16; Cl129 12.94 0.89 14.76; Cl130 14.96 3.72 15.13", "saddle 2": "O73 13.74 1.01 10.20; O74 12.86 -1.51 10.20; O76 9.17 2.52 10.22; O79 11.13 0.52 10.22; O82 11.97 3.23 10.25; Al92 10.76 2.04 11.01; Al104 12.60 0.00 12.98; F107 10.59 3.46 12.23; F108 13.00 4.21 12.57; F113 14.13 -0.40 12.40; F114 9.66 1.24 12.28; F116 11.48 -1.13 12.44; F120 12.26 1.66 12.54; Ga127 12.83 3.04 14.20; Cl128 11.06 3.62 15.13; Cl129 12.64 0.38 15.06; Cl130 14.76 3.18 15.01", "the path's end": "O73 13.73 1.01 10.21; O74 12.87 -1.52 10.19; O76 9.15 2.53 10.21; O79 11.13 0.52 10.20; O82 11.97 3.21 10.25; Al92 10.72 2.03 10.96; Al104 12.70 -0.21 13.29; F107 10.70 3.37 12.26; F108 13.04 4.20 12.56; F113 14.15 -0.41 12.43; F114 9.66 1.23 12.26; F116 11.53 -1.07 12.43; F120 12.41 1.53 13.08; Ga127 12.87 3.11 14.18; Cl128 11.15 3.69 15.21; Cl129 12.75 -0.54 15.33; Cl130 14.74 2.88 15.08"}, "notes_on_the_results": {"doubts": ["By the surface after the step, Al104 has lost 3 further bonds and risen 1.8 Å. So this path also pulls that atom from its site, and says little about the step at a more open one.", "This path leaves the surface 1.72 eV above its lowest form, so its reaction energy, and any rise to its products, overstate what the exchange has to cost."]}, "run_times": ["search for a molecule's low forms with the learned potential OrbMol-v2, 2 runs (4 atoms): 10 to 20 s each on 8 vCPUs (AMD EPYC, Intel Xeon).", "search for the step's paths with the learned potential PET-MAD and D3(BJ) (130 atoms): 4,101 s on 16 vCPUs (AMD EPYC).", "r²SCAN+rVV10 relaxation, with the learned potential PET-MAD choosing the steps, 6 runs (126 to 130 atoms): 30 to 87 s each on 16 vCPUs (AMD EPYC, Intel Xeon).", "r²SCAN+rVV10 single point, with a search for lower electronic states, 11 runs (126 to 130 atoms): 41 to 110 s each on 16 vCPUs (AMD EPYC, Intel Xeon, Intel Xeon Platinum 8488C).", "r²SCAN+rVV10 relaxation of a molecule in the DFT code, with the learned potential PET-MAD choosing the steps, 3 runs (4 atoms): 35 to 48 s each on 8 vCPUs (AMD EPYC, Intel Xeon).", "r²SCAN+rVV10 single point of a molecule in the DFT code, with a search for lower electronic states, 5 runs (4 atoms): 28 to 62 s each on 8 vCPUs (AMD EPYC, Intel Xeon).", "r²SCAN+rVV10 search for saddles and their ends in the DFT code, with the learned potential PET-MAD choosing the steps (130 atoms): 918 s on 16 vCPUs (AMD EPYC).", "rev-vdW-DF2 single point of a molecule in the DFT code, with a search for lower electronic states, 4 runs (4 atoms): 19 to 57 s each on 8 vCPUs (AMD EPYC, Intel Xeon).", "RPBE single point of a molecule in the DFT code, with a search for lower electronic states, 4 runs (4 atoms): 12 to 23 s each on 8 vCPUs (AMD EPYC, Intel Xeon).", "HSE06-D3(BJ) single point of a molecule in the DFT code, with a search for lower electronic states, 4 runs (4 atoms): 27 to 34 s each on 8 vCPUs (AMD EPYC, Intel Xeon).", "ωB97M-V single point of a molecule in the DFT code, with a search for lower electronic states, 4 runs (4 atoms): 53 to 133 s each on 8 vCPUs (AMD EPYC, Intel Xeon).", "rev-vdW-DF2 single point, with a search for lower electronic states, 3 runs (126 atoms): 29 to 46 s each on 16 vCPUs (AMD EPYC).", "RPBE single point, with a search for lower electronic states, 3 runs (126 atoms): 21 to 27 s each on 16 vCPUs (AMD EPYC).", "HSE06-D3(BJ) single point, with a search for lower electronic states, 3 runs (126 atoms): 12 to 16 s each on one H200.", "ωB97M-V single point, with a search for lower electronic states (126 atoms): 22 s on one H100.", "rev-vdW-DF2 single points on 5 structures in the DFT code, with a search for lower electronic states (130 atoms): 362 s on 16 vCPUs (AMD EPYC).", "RPBE single points on 5 structures in the DFT code, with a search for lower electronic states (130 atoms): 286 s on 16 vCPUs (Intel Xeon).", "HSE06-D3(BJ) single points on 5 structures in the DFT code, with a search for lower electronic states (130 atoms): 1,632 s on 16 vCPUs (Intel Xeon).", "ωB97M-V single points on 5 structures in the DFT code, with a search for lower electronic states (130 atoms): 2,460 s on 16 vCPUs (AMD EPYC).", "r²SCAN+rVV10 force constants by finite differences in the DFT code, 6 runs (126 to 130 atoms): 479 to 1,354 s each on 16 vCPUs (AMD EPYC, Intel Xeon).", "r²SCAN+rVV10 force constants by finite differences in the DFT code, 2 runs (4 atoms): 115 to 137 s each on 8 vCPUs (AMD EPYC, Intel Xeon).", "search for bound states with the learned potential PET-MAD and D3(BJ) (130 atoms): 330 s on 16 vCPUs (AMD EPYC).", "ωB97M-V single point, with a search for lower electronic states, 2 runs (126 atoms): 25 to 28 s each on one H200.", "search for low forms with the learned potential PET-MAD and D3(BJ) (126 atoms): 1,350 s on 16 vCPUs (AMD EPYC).", "r²SCAN+rVV10 relaxation of a molecule in the DFT code, with the learned potential OrbMol-v2 choosing the steps, 2 runs (4 atoms): 14 to 19 s each on 16 vCPUs (AMD EPYC)."]}